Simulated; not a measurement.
{"formula": "Ba6SrZr(BO3)6", "space_group": "R-3", "property": "point defect", "of": {"defect": "Si on B's site"}, "method": {"name": "r²SCAN supercell at one k-point, searched from several starting structures in PBEsol, corrected for its size, and set against HSE06's band edges", "program": "VASP 6.6.1, with our DFT code for the band edges and the permittivity, and pydefect 0.10.1 for the correction"}, "notes": ["Charges from +1 to −1 were calculated, in a supercell of 64 atoms whose images lie 9.9 Å apart. There, at one mean-value k-point, away from Γ, VASP relaxed eleven defect structures with PBEsol, and then, with r²SCAN, the best at each charge that the defect held. A relaxation stops, often at its first step in the second functional, once it is predicted to gain under 4 meV more in the first or 8 meV in the second, and that gain is counted. One that runs out of steps may have up to 50 meV left. The size correction (after Kumagai and Oba) uses a static permittivity of 11.6 to 12.1 by axis.", "The remaining notes are on the crystal's structure and ground state.", "The gap in r²SCAN is typically 20 to 30% too narrow, by our tests."], "caution": "Some of these results are doubtful; see the notes after them.", "values": {"host_band_gap_eV": 5.88, "stable_charges": [1], "further_charges_may_be_stable": true, "transition_levels": [], "formation_energy_with_fermi_level_at_valence_band_top_eV": {"+1": -2.7}, "formation_energy_with_fermi_level_in_mid_gap_eV": 0.24, "growth_for_these_energies": {"favours_the_defect": "most", "chemical_potentials_from_elements_at_0_K_eV": {"Si": -0.8, "B": -0.28}, "in_equilibrium_with": ["solid BaZr(BO₃)₂ from the Materials Project", "solid ZrB₂ from the Materials Project", "solid Ba₂SiO₄ from the Materials Project", "solid BaSiO₃ from the Materials Project", "solid BaSrSiO₄ (structure by analogy)"]}}, "structure": {"cell": {"a": 12.982, "c": 9.627}, "sites": [["Ba", "18f", 0.0371, 0.4678, 0.3092], ["Sr", "3a", 0, 0, 0], ["Zr", "3b", 0, 0, 0.5], ["B", "18f", 0.0596, 0.1925, 0.2433], ["O", "18f", 0.0092, 0.2575, 0.1995], ["O", "18f", 0.0377, 0.8692, 0.1605], ["O", "18f", 0.0423, 0.1517, 0.3822]], "relaxed_in": "r²SCAN", "starting_structure": "a calculated one from the Materials Cloud three-dimensional crystals database, as copied in the data set Massive Atomic Diversity"}, "ground_state": {"method": "r²SCAN", "program": "our DFT code", "energy_above_hull_meV_per_atom": 0, "magnetic_order": "none"}, "notes_on_the_results": {"notes": ["Aligned by the mean electrostatic potential, HSE06's valence-band top lies 0.82 eV below r²SCAN's, and its conduction-band bottom 0.39 eV above r²SCAN's, whose gap is 4.66 eV with the supercell's settings. Unless it is said below, a deep level stays put while those edges move, so its depth changes by that edge's shift.", "At a charge of +1, it has 4 O at 1.60 to 1.72 Å, where B had 3 O at 1.37 to 1.41 Å, and lies 0.6 Å off the site, and 2 O atoms have moved 0.7 to 0.8 Å towards the defect's site. At a charge of −1, it has 3 O at 1.65 to 1.69 Å, where B had 3 O at 1.37 to 1.41 Å, and lies 0.5 Å off the site.", "At a charge of −1, but for the move of the conduction-band bottom to HSE06's, electrons are bound hardly more deeply than in the perfect crystal, if at all, and may lie on the host. So that charge isn't counted. Whether a charge more negative than +1 is stable isn't known, since that turns on an energy that this method can't give.", "These numbers aren't settled, and are only for information. With the Fermi level at the valence-band top, the formation energy came out at 2.37 eV at a charge of 0 and 6.41 eV at −1. Counted from the valence-band top, the runs put the level (+1/−1) at 4.55 eV.", "O₂ is taken as no richer than at 1000 K and 1 bar, and all else is at 0 K. With the Fermi level less than 2.70 eV above the valence-band top its energy is below zero, so it would form until it had pushed the Fermi level back.", "Only the nearest neighbours are listed, so longer bonds may be left out. HSE06 often makes so wide a gap too narrow, by a few tenths of an eV or, in the widest, by over 2 eV, so levels may lie further from one edge or both than is given, and one just inside the true gap may be missed. The edges' error also passes into the formation energies of charged states, and of those with a shallow or localised carrier."], "on_the_method": {"known_error": "Twenty donors' levels were 0.15 eV from measured ones on average, but the seven deeper than 0.1 eV were 0.4 off and the worst 1.4; formation energies were 0.5 eV off for Schottky and Frenkel pairs, nearly all in halides, and a like calculation of neutral oxygen vacancies was 0.8 eV off."}}, "run_times": {"this_property": ["Our DFT code, r²SCAN single point (32 atoms, 3×3×3 k-mesh): 8 s on 4 vCPUs (AMD EPYC).", "Our DFT code, HSE06 single point with band energies (32 atoms, 3×3×3 k-mesh, bands at 2 k-points): 2.4 min on 16 vCPUs (AMD EPYC).", "Our DFT code, r²SCAN single point with band energies (32 atoms, 54 k-points, bands at 4 k-points): 21 s on 4 vCPUs (Intel Xeon 6975P-C).", "Our DFT code, r²SCAN DFPT Γ-point phonons, permittivity and Born charges with their ground state (32 atoms, 3×3×3 k-mesh, further k-points of its own for the field's response): 65 s on 16 vCPUs (AMD EPYC).", "pydefect, finite-size charge corrections, 10 runs: 2 to 3 s each on 4 vCPUs (AMD EPYC), summing to 24 s.", "Its runs, timed or not, include those on the perfect crystal, and any on an element, but not those behind its hull of competing phases."]}}